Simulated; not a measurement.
{"formula": "K3PtO2", "space_group": "Pnnm", "property": "magnetic ground state among collinear orders", "method": {"name": "r²SCAN", "program": "dft", "known_error": "On insulators without a U in our tests, it told rightly whether a magnet has a net moment or is an antiferromagnet in 124 of 135, missed measured ordered moments by 0.4 μB on average, and gave an order to 9 of 22 that really have none. Its competing phases and elements may have used any of our builds. Put on one zero, their energies agreed within 0.13 meV per atom in nine of ten, but about one magnetic run in fifty ended in another state."}, "notes": ["The moments are spins alone, and a site's is that within a sphere whose radius is about 0.4 of its atom's shortest bond.", "The values with spin–orbit coupling rest on a further run, with no atom moved and the spins started along c. All the others leave it out.", "The magnetic orders were compared without spin–orbit coupling, which is strong on Pt, and can change which is lowest."], "caution": "Some of these results are doubtful; see the notes after them.", "values": {"magnetic_order": "antiferromagnetic", "kind_of_order_is_decided_in_this_method": false, "net_moment_μB_per_formula_unit": 0.0, "site_moments_μB": {"Pt": [0.4, -0.4], "O": [0.21, -0.21]}, "with_spin_orbit": {"sizes_of_spin_moments_μB": {"Pt": 0.32, "O": 0.17}}, "without_it_on_the_same_k_points": {"sizes_of_spin_moments_μB": {"Pt": 0.4, "O": 0.21}}, "list_of_orders": [{"order": "the ground state's order (spins opposed in all of the Pt–Pt pairs at 4.34 Å, none at 5.76 Å and half at 6.42 Å)", "energy_meV_per_magnetic_atom": -0.4}, {"order": "spins opposed in none of the Pt–Pt pairs at 4.34 Å, none at 5.76 Å and all at 6.42 Å", "energy_meV_per_magnetic_atom": 0.0}, {"order": "spins opposed in none of the Pt–Pt pairs at 4.34 Å, none at 5.76 Å and half at 6.42 Å", "energy_meV_per_magnetic_atom": 0.0}, {"order": "parallel spins", "energy_meV_per_magnetic_atom": 0}]}, "structure": {"cell": {"a": 5.761, "b": 10.623, "c": 4.342}, "sites": [["K", "2a", 0, 0, 0], ["K", "4g", 0.3977, 0.2295, 0], ["Pt", "2c", 0, 0.5, 0], ["O", "4g", 0.2588, 0.6169, 0]], "relaxed_in": "r²SCAN", "starting_structure": "a calculated one from the Open Quantum Materials Database"}, "ground_state": {"method": "r²SCAN", "program": "dft", "energy_above_hull_meV_per_atom": 16}, "notes_on_the_results": {"notes": ["By their coarse meshes of k-points, the list's energies can be several meV off.", "The lowest orders that were compared lie within 1 meV per magnetic atom of each other, so in this method the crystal would order only below about 10 K, if at all, unless other pairs of spins couple more strongly.", "The crystal lies 16 meV per atom above another structure of this formula, one built by analogy in space group P4_12_12.", "The magnetic order is undecided, since the lowest states are too close to rank with confidence. One of them has a net moment of 1.0 μB per formula unit, and the values are for another. Spins are opposed in all of the Pt–Pt pairs at 4.34 Å and in none at 5.76 Å. The spins form (001) layers 2.2 Å apart, two up and two down.", "This is the lowest state found from seven collinear starts. The list's distances and energies, per Pt, are from rougher runs with fewer k-points, on the structure relaxed from parallel spins. With the full k-points, and relaxed only where that promised a gain, this state lies 0.4 meV per Pt below parallel spins. Relaxing this order promised next to no gain, so its structure is the one to which the parallel start relaxed. The gap depends on the order: in r²SCAN and on the same k-points, another state, with a net moment of 1.0 μB per formula unit, has a gap that is 0.12 eV narrower. The list leaves out further states, from +0.3 up.", "Without a U, the gap in r²SCAN of a compound with moments on an open d shell can be several times too narrow."]}}